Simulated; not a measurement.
{"material": "an amorphous solid of 48.0% SiO₂, 52.0% PbO by moles", "nominal_atomic_percent": {"O": 59.68, "Pb": 20.97, "Si": 19.35}, "how_its_cells_were_made": "The learned potential PET-MAD-S 1.6 cooled 6 melts of about 100 atoms (starting temperature 3800 to 4300 K) at 83 to 96 K/ps, with its pressure corrected to DFT's, to 45% of their starting temperature, and then to 300 K in a few ps. VASP, in r²SCAN+rVV10 without spin, then relaxed each glass's atoms and volume at 0 K. Springs kept the hot anions from pairing. So fast a quench leaves more disorder than a real glass has, and the composition may really crystallise or unmix.", "cell": "Number 2 of 6. One cell's values scatter about the glass's.", "atoms_in_the_cell": {"O": 61, "Pb": 21, "Si": 20}, "structure": {"method": "A learned potential's quench, last relaxed in r²SCAN+rVV10 by our DFT code.", "cubic_cell_side_angstrom": 11.849, "positions_angstrom": {"O": [[6.84, 2.11, 4.15], [5.7, 5.73, 5.44], [3.05, 11.47, 9.54], [0.64, 6.82, 3.94], [5.58, 6.83, 3.13], [0.49, 9.74, 8.5], [5.07, 3.62, 2.73], [7.0, 10.53, 5.02], [0.27, 5.7, 1.53], [7.72, 0.31, 10.71], [3.4, 1.6, 2.57], [5.6, 0.31, 9.17], [9.95, 7.71, 0.36], [11.57, 9.15, 3.41], [3.42, 11.08, 0.88], [0.11, 8.19, 10.61], [0.75, 11.49, 2.5], [0.8, 1.98, 4.64], [3.42, 3.49, 0.71], [7.06, 7.88, 1.22], [9.04, 4.55, 0.61], [6.11, 10.2, 10.88], [2.29, 7.83, 9.14], [4.26, 6.48, 7.43], [5.13, 8.33, 5.73], [3.99, 1.84, 10.6], [11.65, 4.39, 3.79], [3.19, 6.47, 5.02], [4.77, 6.39, 0.75], [10.98, 7.96, 5.75], [9.76, 1.33, 9.36], [6.43, 11.18, 2.34], [11.81, 7.13, 8.19], [7.23, 4.74, 3.55], [2.52, 4.11, 3.13], [6.83, 6.56, 8.07], [7.66, 2.87, 10.03], [9.91, 9.93, 10.62], [10.44, 2.24, 6.25], [1.98, 9.17, 1.95], [0.9, 2.56, 7.27], [4.9, 6.76, 9.91], [0.27, 0.05, 6.37], [1.56, 9.05, 5.31], [7.6, 10.53, 8.58], [7.78, 7.16, 4.56], [9.8, 2.78, 2.58], [9.28, 1.96, 0.11], [3.82, 1.7, 7.95], [8.64, 5.78, 9.84], [8.42, 4.44, 7.51], [9.31, 6.93, 7.49], [3.24, 8.77, 11.45], [7.32, 2.89, 1.65], [5.42, 4.41, 8.72], [4.6, 8.82, 1.87], [2.46, 3.95, 10.14], [9.96, 6.21, 3.16], [11.48, 9.78, 0.87], [1.53, 1.87, 11.58], [11.14, 5.33, 6.4]], "Pb": [[6.8, 2.82, 7.89], [7.76, 10.01, 0.56], [8.02, 0.21, 3.74], [9.02, 8.1, 2.84], [10.75, 5.74, 11.44], [3.01, 3.71, 8.02], [1.49, 11.56, 11.19], [9.93, 10.9, 8.57], [4.22, 9.05, 9.41], [0.22, 2.62, 2.34], [2.88, 6.41, 2.8], [10.72, 3.32, 8.29], [7.05, 4.92, 11.24], [1.92, 10.56, 7.03], [9.53, 4.1, 4.93], [2.96, 6.38, 11.11], [5.16, 0.67, 1.02], [5.07, 10.17, 4.11], [2.21, 0.28, 4.02], [1.44, 4.54, 5.37], [7.35, 8.8, 6.44]], "Si": [[6.6, 3.28, 3.09], [8.93, 3.07, 1.27], [5.36, 6.02, 8.55], [8.64, 1.65, 10.49], [10.84, 6.82, 6.93], [3.33, 9.48, 1.03], [5.56, 7.46, 1.61], [11.5, 5.82, 2.99], [10.78, 8.91, 11.5], [6.63, 6.12, 4.18], [8.32, 5.88, 8.27], [0.34, 8.3, 4.69], [4.07, 0.85, 9.28], [4.51, 6.82, 5.85], [0.75, 8.26, 9.09], [3.56, 3.19, 2.32], [2.79, 2.79, 11.22], [6.76, 11.19, 9.76], [0.53, 9.93, 2.2], [0.13, 1.64, 6.14]]}}, "density": {"method": "The volume that VASP's r²SCAN+rVV10 gave after the learned potential's quench.", "known_error": "It was 4% from the measured density (root mean square) in 45 oxide glasses and dense films.", "g_per_cm3": 5.88}, "thermal_conductivity": {"method": "Calculated by the harmonic theory of Allen and Feldman, in r²SCAN+rVV10 without spin, by our plane-wave PAW DFT code. That relaxed the cell's atoms again at its volume, to 0.003 eV/Å, and found its force constants by perturbation theory, at 500 eV and Γ. They were interpolated to 4×4×4 wavevectors, with the long-ranged forces of the Born charges. A mode's diffusivity sums its couplings to the others by the heat flux, and we gave that sum's delta function a Gaussian's standard deviation of 1.1 meV, which is four spacings of the lower half of the modes. The modes have Bose–Einstein statistics, and the structure is frozen at every temperature. Anharmonicity, the long free paths of sound waves, any electrons' heat and a film's interfaces are left out.", "known_error": "It usually reads low, and it failed its check on films. For about 55 bulk oxide glasses at room temperature, it gave a median 0.8 of the measured value, and 0.65 to 1.1 for eight in ten. About a quarter of those were measured as diffusivities, which we multiplied by our own heat capacities. For 19 oxide and nitride films the median was 0.8 too, but that range was 0.5 to 1.6, and it predicted the changes between one laboratory's films no better than assuming none. In–Zn and In–Ga–Zn oxides read 0.45 to 0.75, and no oxide of Hf or Zr could be checked. Other temperatures are nearly unchecked, and the cold values can be much lower still, as Si₃N₄'s was at 100 K.", "at_300_k_w_per_m_k": 0.422, "along_x_y_and_z_at_300_k_w_per_m_k": [0.403, 0.385, 0.477], "by_temperature_w_per_m_k": {"100 K": 0.247, "150 K": 0.315, "200 K": 0.362, "250 K": 0.396, "300 K": 0.422, "400 K": 0.457, "500 K": 0.478, "600 K": 0.492}}, "dielectric_response": {"method": "Perturbation theory in r²SCAN+rVV10 by our DFT code, on a shifted 2×2×2 mesh, with the ions' part from the harmonic modes at Γ. One soft mode can dominate that part in a cell.", "known_error": "These weren't themselves checked against measurements. In 356 oxide cells both constants were a median 2% above those of a method in VASP, whose static constant erred by about 25% against measured oxides. That one was 1.6 to 1.8 times too high for five of nine films with much La or Zr, and only 0.4 to 0.6 of the four highest measured constants, those of Nb₂O₅, SrTa₂O₆, LaLuO₃ and a bismuth borate.", "electronic_dielectric_constant": 3.56, "static_dielectric_constant": 12.7, "mean_born_charges_e": {"O": -2.08, "Pb": 2.86, "Si": 3.33}}, "run_times": ["r²SCAN+rVV10 relaxation, perturbation theory with a field and Allen–Feldman sums in our DFT code (102 atoms): 634 s on 16 vCPUs (AMD EPYC)."]}